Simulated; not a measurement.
{"material": "amorphous SiO₂/largely crystalline HfO₂ with an oxide layer of Al, at 3.6×10¹⁴ cations/cm²", "family": "thinner and thicker dipole layers between amorphous silica and largely crystalline hafnia", "design": {"dopant": "Al", "codopant": null, "share": 50, "cations": 4}, "added_cations_1e14_per_cm2": {"Al": 3.63}, "method": "Learned potentials made this structure. NEP89 quenched the two films, and PET-MAD relaxed them, and then, with every mass set to 25 u, melted the middle of the stack at 5000 K, held it at 3200 K for 4.5 ps, cooled it to 1400 K in 9 ps and then to 100 K, and relaxed it. r²SCAN at 500 eV (PAW, Γ point, dipole correction) then relaxed it for up to 12 steps, towards 0.12 eV/Å. Atoms tagged 0 stayed where the potentials put them, and those tagged 2 moved as one body. The undoped stacks' and crystalline oxides' values were calculated beforehand in the DFT code, with the same PAW files. A threshold shift is the vacuum step of a blank, which is the same stack with a layer of HfO₂, less this stack's. The blank's layer has as many cations as this one. What HSE06 adds to the blank is taken from a blank with eight. No cell was tested for whether bonds still join the silica to the hafnia.", "check_against_measurements": "At this dose the method failed its check. With La, Al and Y, mean shifts from the blank were 0.165 V off, where predicting no shift gives 0.166, though the three came out in the measured order. From the stack with no layer, which wasn't the check's zero, they were 0.05 V off. The measured values were interpolated or scaled from other doses, and the other elements and quantities are unchecked at this one. Measured with Al alone, in other stacks: +40 mV for each 10¹⁴/cm² (Suarez-Segovia et al., IEEE Electron Device Letters), and +0.12 V for 0.56 nm of its oxide (Zheng et al., IEEE Transactions on Electron Devices, 2022).", "limits": "There is no silicon channel, gate metal or fixed charge, and the layer was put at the interface by hand. The potentials have no explicit long-range electrostatics. PET-MAD's energies favour large dipoles more than r²SCAN's do, so it probably exaggerates differences between layers. The slab's free faces can set its gap. The melt's height is fixed by an assumed volume for each oxide, which the added thickness mostly repeats.", "note": "This is one small glass. Its step scatters from glass to glass by 0.6 to 1.2 V, depending on the layer, so only the mean of many is a prediction. A state's shares are as the DFT code divides it among the atoms, and another division would give other shares.", "zero_of_the_shifts": "The blank only adds HfO₂ to HfO₂, which should shift nothing, yet its vacuum step lies 0.21 ± 0.05 V from that of the stack with no layer, for an unknown cause. So the zero of these shifts is unsure by about that much, and those from the blank were mostly more negative than the measured ones.", "threshold_shift_of_all_cells_V": {"mean": 0.254, "standard_error": 0.081, "cells": 128, "mean_from_the_stack_with_no_layer": 0.468}, "r2SCAN": {"vacuum_step_hafnia_less_silica_eV": -2.549, "slab_gap_eV": 3.655, "highest_filled_state_shares": {"O": 0.95, "Si": 0.02, "Hf": 0.0, "Al": 0.02}, "lowest_empty_state_shares": {"O": 0.41, "Si": 0.0, "Hf": 0.59, "Al": 0.0}, "threshold_shift_V": 1.158, "largest_force_left_eV_per_angstrom": 0.119, "dopants": {"Al": {"effective_coordination_number": 4.25, "oxygen_bond_angstrom": 1.784, "share_of_its_oxygens_on_Si": 0.67, "share_of_its_oxygens_on_Hf": 0.4}}, "Si_O_Si_bridges": 41, "oxygens_on_one_Si": 13, "O_O_bonds": 0}, "structure_from_the_learned_potentials": {"cell_angstrom": [10.5, 10.5, 28.0], "elements": "O O O O O O O O O O Si O O Si O Si O Si Si Si O O Si O Si Si O O O O O O O O O Si Si Si Si O O O O Si Si Si Si O O O O O O Si O Si Si Si O Si Si O O O Si O O O O O O O O O Hf O O Hf O O O O Hf Hf O Hf Hf O O O O O O O Hf Hf Hf O O O Hf O O O O Hf O O O O O Hf Hf O O O O Hf O O O Hf Hf O O Hf Hf O O O Hf O Hf O O Hf Hf O Hf O Hf O O O O O Al Al Al O Al O O O", "tags": "1111110101100110011011001100011111101000000011001010110101000101010000002122121222221111211211111221122111122212122222112121221122222111112122111111111111", "positions_angstrom": [[2.621, 4.945, 12.332], [4.345, 6.868, 13.1], [9.513, 10.184, 11.088], [1.307, 0.512, 10.168], [9.921, 4.999, 11.297], [8.672, 3.593, 13.14], [4.453, 9.65, 6.962], [9.49, 9.967, 13.859], [8.537, 1.467, 6.514], [8.401, 7.049, 10.615], [4.073, 5.585, 12.176], [7.376, 3.233, 5.201], [0.946, 4.693, 7.203], [2.321, 3.468, 12.929], [5.809, 0.104, 10.8], [6.876, 3.673, 9.124], [5.668, 2.308, 6.726], [5.275, 9.17, 14.73], [1.296, 2.113, 10.513], [7.638, 4.477, 6.242], [7.566, 4.628, 10.191], [6.964, 2.111, 9.593], [7.037, 1.801, 5.986], [3.736, 7.984, 9.021], [2.183, 9.183, 15.643], [10.4, 10.297, 9.75], [4.227, 7.091, 6.615], [0.634, 2.072, 6.794], [2.06, 8.692, 7.096], [9.79, 7.583, 12.751], [5.235, 4.589, 12.818], [4.253, 5.873, 10.596], [7.828, 1.095, 12.779], [10.351, 2.485, 11.186], [0.75, 3.592, 13.339], [10.15, 5.696, 7.226], [8.335, 7.429, 12.176], [1.544, 3.213, 7.532], [5.978, 0.838, 9.373], [6.539, 0.26, 5.609], [0.088, 8.867, 8.928], [5.784, 6.479, 8.591], [7.687, 3.846, 7.74], [4.573, 2.698, 7.852], [5.97, 9.306, 11.721], [4.862, 7.091, 9.771], [0.469, 8.68, 7.346], [9.09, 5.178, 6.101], [5.666, 8.037, 10.8], [5.279, 3.87, 8.766], [5.208, 9.423, 13.118], [10.352, 9.984, 6.57], [2.422, 2.43, 11.647], [8.734, 10.336, 12.51], [9.738, 0.863, 8.701], [9.998, 3.681, 12.272], [5.798, 6.813, 6.984], [8.895, 5.573, 10.189], [4.536, 1.378, 8.808], [9.944, 0.983, 7.1], [3.575, 8.362, 7.432], [7.599, 9.04, 12.162], [6.461, 5.6, 6.155], [3.357, 3.13, 14.13], [6.073, 9.755, 6.825], [6.224, 10.293, 15.347], [9.519, 5.755, 8.72], [6.605, 8.215, 6.673], [3.15, 3.108, 7.191], [6.627, 10.364, 8.241], [1.504, 2.949, 9.12], [10.481, 7.232, 6.829], [4.64, 1.334, 20.982], [2.815, 8.005, 19.159], [1.138, 8.055, 22.372], [1.135, 9.309, 20.788], [8.066, 0.328, 17.356], [6.386, 5.471, 21.271], [1.577, 10.437, 16.65], [1.14, 6.584, 20.984], [6.386, 4.096, 22.741], [8.134, 9.311, 20.789], [9.887, 5.472, 21.271], [4.639, 2.804, 22.373], [7.331, 6.571, 13.019], [1.065, 3.961, 18.598], [9.844, 1.409, 17.064], [9.841, 5.215, 19.136], [8.137, 6.586, 20.981], [9.798, 7.5, 15.6], [1.168, 2.492, 17.084], [1.14, 4.058, 20.792], [4.831, 7.704, 17.614], [6.41, 9.982, 19.219], [2.972, 6.565, 17.756], [1.233, 9.203, 18.614], [2.973, 1.486, 17.401], [2.889, 1.656, 22.799], [2.887, 4.097, 22.75], [1.908, 8.059, 16.814], [8.04, 4.089, 18.677], [9.883, 1.657, 22.799], [2.889, 6.907, 22.799], [8.086, 5.242, 17.017], [3.76, 9.327, 15.35], [6.234, 6.4, 16.805], [8.656, 2.05, 15.646], [6.387, 9.347, 22.747], [8.138, 1.339, 20.973], [4.638, 6.586, 20.98], [2.952, 2.787, 18.886], [9.885, 0.221, 21.272], [4.741, 3.825, 18.566], [6.386, 6.905, 22.798], [9.887, 6.907, 22.797], [4.643, 9.31, 20.786], [4.634, 4.059, 20.79], [2.887, 0.221, 21.271], [4.471, 5.294, 17.251], [6.558, 2.748, 18.247], [1.136, 1.334, 20.988], [4.57, 9.325, 18.718], [4.639, 8.055, 22.371], [10.107, 0.058, 18.92], [2.888, 9.348, 22.74], [8.137, 2.805, 22.368], [6.32, 1.383, 16.511], [6.329, 5.241, 19.097], [8.137, 4.063, 20.786], [6.392, 1.654, 22.796], [8.136, 8.056, 22.372], [9.886, 4.099, 22.743], [6.39, 0.219, 21.271], [2.806, 5.207, 19.206], [9.602, 2.791, 18.431], [9.676, 6.57, 17.24], [8.259, 9.315, 18.625], [7.699, 7.688, 17.628], [1.137, 2.807, 22.376], [4.707, 0.314, 17.395], [2.888, 5.469, 21.276], [9.882, 9.348, 22.744], [10.083, 8.042, 18.567], [4.488, 2.668, 16.762], [1.111, 5.529, 17.293], [6.266, 2.491, 14.734], [5.852, 6.294, 13.817], [7.916, 2.328, 14.018], [10.252, 8.418, 14.177], [1.406, 8.902, 14.326], [5.024, 3.707, 14.388], [5.838, 5.156, 15.191], [5.905, 7.681, 15.115], [2.814, 0.08, 19.066]]}, "structure_after_r2SCAN": {"cell_angstrom": [10.5, 10.5, 28.0], "elements": "O O O O O O O O O O Si O O Si O Si O Si Si Si O O Si O Si Si O O O O O O O O O Si Si Si Si O O O O Si Si Si Si O O O O O O Si O Si Si Si O Si Si O O O Si O O O O O O O O O Hf O O Hf O O O O Hf Hf O Hf Hf O O O O O O O Hf Hf Hf O O O Hf O O O O Hf O O O O O Hf Hf O O O O Hf O O O Hf Hf O O Hf Hf O O O Hf O Hf O O Hf Hf O Hf O Hf O O O O O Al Al Al O Al O O O", "tags": "1111110101100110011011001100011111101000000011001010110101000101010000002122121222221111211211111221122111122212122222112121221122222111112122111111111111", "positions_angstrom": [[2.511, 4.942, 12.338], [4.243, 6.875, 13.082], [9.457, 10.16, 11.034], [1.279, 0.508, 10.195], [9.953, 5.062, 11.255], [8.572, 3.683, 12.973], [4.453, 9.65, 6.962], [9.46, 10.078, 13.771], [8.537, 1.467, 6.514], [8.339, 7.06, 10.588], [3.964, 5.578, 12.178], [7.376, 3.233, 5.201], [0.946, 4.693, 7.203], [2.214, 3.463, 12.932], [5.785, 0.091, 10.778], [6.876, 3.673, 9.124], [5.668, 2.308, 6.726], [5.228, 9.233, 14.648], [1.259, 2.115, 10.498], [7.638, 4.477, 6.242], [7.571, 4.624, 10.196], [6.962, 2.111, 9.599], [7.037, 1.801, 5.986], [3.736, 7.984, 9.021], [2.126, 9.389, 15.429], [10.389, 10.29, 9.732], [4.227, 7.091, 6.615], [0.634, 2.072, 6.794], [2.06, 8.692, 7.096], [9.719, 7.605, 12.71], [5.082, 4.588, 12.906], [4.208, 5.849, 10.601], [7.749, 1.134, 12.644], [10.301, 2.513, 11.131], [0.637, 3.586, 13.32], [10.15, 5.696, 7.226], [8.26, 7.44, 12.146], [1.544, 3.213, 7.532], [5.978, 0.838, 9.373], [6.539, 0.26, 5.609], [0.088, 8.867, 8.928], [5.784, 6.479, 8.591], [7.687, 3.846, 7.74], [4.573, 2.698, 7.852], [5.922, 9.293, 11.681], [4.837, 7.06, 9.765], [0.469, 8.68, 7.346], [9.09, 5.178, 6.101], [5.64, 7.998, 10.806], [5.279, 3.87, 8.766], [5.129, 9.469, 13.051], [10.352, 9.984, 6.57], [2.355, 2.428, 11.663], [8.669, 10.379, 12.424], [9.738, 0.863, 8.701], [9.948, 3.722, 12.19], [5.798, 6.813, 6.984], [8.879, 5.597, 10.171], [4.536, 1.378, 8.808], [9.944, 0.983, 7.1], [3.575, 8.362, 7.432], [7.545, 9.054, 12.154], [6.461, 5.6, 6.155], [3.194, 3.116, 14.176], [6.073, 9.755, 6.825], [6.224, 10.299, 15.294], [9.519, 5.755, 8.72], [6.605, 8.215, 6.673], [3.15, 3.108, 7.191], [6.627, 10.364, 8.241], [1.504, 2.949, 9.12], [10.481, 7.232, 6.829], [4.579, 1.523, 20.738], [2.746, 8.218, 18.978], [1.077, 8.244, 22.127], [1.074, 9.498, 20.544], [8.078, 0.5, 17.142], [6.326, 5.66, 21.027], [1.483, 10.69, 16.34], [1.079, 6.772, 20.74], [6.325, 4.285, 22.497], [8.073, 9.5, 20.544], [9.826, 5.661, 21.027], [4.578, 2.992, 22.129], [7.246, 6.582, 12.978], [1.011, 4.166, 18.346], [9.844, 1.573, 16.795], [9.787, 5.391, 18.916], [8.076, 6.775, 20.737], [9.84, 7.752, 15.503], [1.11, 2.739, 16.825], [1.08, 4.247, 20.547], [4.796, 7.906, 17.482], [6.355, 10.195, 18.964], [2.903, 6.8, 17.574], [1.173, 9.423, 18.398], [2.923, 1.752, 17.028], [2.828, 1.845, 22.555], [2.826, 4.286, 22.506], [1.848, 8.314, 16.641], [8.009, 4.224, 18.434], [9.822, 1.846, 22.554], [2.828, 7.096, 22.555], [8.072, 5.411, 16.827], [3.725, 9.517, 15.265], [6.194, 6.536, 16.704], [8.602, 2.202, 15.436], [6.326, 9.536, 22.502], [8.077, 1.528, 20.729], [4.577, 6.775, 20.736], [2.927, 2.98, 18.569], [9.824, 0.41, 21.028], [4.692, 4.017, 18.313], [6.325, 7.094, 22.554], [9.826, 7.096, 22.553], [4.582, 9.499, 20.542], [4.574, 4.248, 20.546], [2.826, 0.41, 21.027], [4.36, 5.514, 17.068], [6.491, 2.921, 18.026], [1.076, 1.523, 20.744], [4.5, 9.569, 18.473], [4.578, 8.244, 22.127], [10.057, 0.259, 18.706], [2.827, 9.537, 22.496], [8.076, 2.994, 22.123], [6.359, 1.474, 16.328], [6.283, 5.434, 18.836], [8.076, 4.252, 20.541], [6.331, 1.843, 22.552], [8.076, 8.245, 22.128], [9.825, 4.288, 22.498], [6.329, 0.408, 21.026], [2.729, 5.398, 18.986], [9.569, 2.96, 18.183], [9.619, 6.765, 17.085], [8.221, 9.489, 18.412], [7.67, 7.858, 17.448], [1.076, 2.996, 22.131], [4.658, 0.629, 17.211], [2.827, 5.658, 21.032], [9.821, 9.537, 22.5], [10.03, 8.234, 18.416], [4.465, 2.972, 16.412], [1.059, 5.752, 17.091], [6.197, 2.507, 14.574], [5.763, 6.26, 13.763], [7.812, 2.418, 13.815], [10.264, 8.549, 14.019], [1.43, 9.03, 14.084], [4.87, 3.71, 14.545], [5.847, 5.184, 15.185], [5.799, 7.729, 15.013], [2.728, 0.308, 18.783]]}, "run_times": ["melt and quench of 2 cells with the learned potential PET-MAD, 64 runs (154 atoms): 1,910 to 7,190 s each on 4 vCPUs (AMD EPYC, Intel Xeon).", "r²SCAN relaxation, 128 runs (154 atoms): 103 to 840 s each on 16 vCPUs (AMD EPYC, Intel Xeon).", "HSE06 single point, 4 runs (154 atoms): 361 to 595 s each on 16 vCPUs (AMD EPYC)."]}